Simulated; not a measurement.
{"formula": "Ti2Ni9Cu", "space_group": "P4/mmm", "property": "plasma frequency and Fermi velocity", "method": {"name": "r²SCAN", "program": "The DFT code and BoltzTraP2 26.3.1", "known_error": "In our tests on 28 metals, its plasma frequencies missed the measured ones by 13% in the median and were mostly too high, most of all in the magnets Fe and FeSn, at 1.7 and 2.6 times the measured."}, "notes": ["BoltzTraP2 interpolated the bands from 355 irreducible k-points. The sums over the Fermi surface are at 300 K, without spin–orbit coupling. The plasma frequency is Drude's, unscreened. All electrons are taken to have one mean free path λ, which isn't calculated. Correlations that make electrons heavier are left out.", "These are the figures of the magnetic order that is given, and can change much with that order.", "The remaining notes are on the crystal's structure and ground state.", "r²SCAN can give a metal moments that are too large, or that the real one lacks, and can choose the wrong order."], "caution": "The crystal's structure or ground state is in some doubt; see the notes after the results.", "values": {"plasma_frequency_eV": 3.02, "rms_fermi_velocity_1e5_m_per_s": 2.52, "resistivity_times_mean_free_path_1e-16_ohm_m2": 15.8, "lowest_plasma_frequency_eV": 2.08, "highest_plasma_frequency_eV": 3.4, "resistivity_times_mean_free_path_along_best_axis_1e-16_ohm_m2": 12.2, "resistivity_times_mean_free_path_along_worst_axis_1e-16_ohm_m2": 37.5, "spin_polarisation_of_current_percent": 3}, "structure": {"cell": {"a": 3.554, "c": 10.609}, "sites": [["Ti", "2g", 0, 0, 0.3281], ["Ni", "1c", 0.5, 0.5, 0], ["Ni", "2e", 0, 0.5, 0.5], ["Ni", "2h", 0.5, 0.5, 0.3327], ["Ni", "4i", 0, 0.5, 0.1632], ["Cu", "1a", 0, 0, 0]], "relaxed_in": "r²SCAN", "starting_structure": "a calculated one from the Alexandria database"}, "ground_state": {"method": "r²SCAN", "program": "dft", "energy_above_hull_meV_per_atom": 29, "magnetic_order": "ferromagnetic", "kind_of_order_is_decided_in_this_method": false}, "notes_on_the_results": {"notes": ["The plasma frequency is 3.40 eV in the ab plane and 2.08 along c, with a root mean square of 3.02.", "The resistivity times λ is 12.2 × 10⁻¹⁶ Ω m² in the ab plane and 37.5 along c, with a harmonic mean of 15.8.", "The mean plasma frequency is 2.17 eV for the majority spin and 2.11 eV for the minority spin, which add in squares. In these sums the two spins have 0.15 and 0.46 states per eV and atom, with root-mean-square velocities of 3.66 and 2.02 × 10⁵ m/s. With one relaxation time, the current's spin polarisation is 3%, in favour of the majority spin.", "The remaining notes are on the crystal's structure and ground state.", "The magnetic order is undecided, since the lowest states are too close to rank with confidence."]}, "run_times": {"this_property": ["r²SCAN single point with band energies, 5 runs (12 atoms, 784 k-points, spin-polarised): from 28 s (bands at 60 k-points) to 53 s (bands at 320 k-points) on 16 vCPUs (AMD EPYC), summing to 3.2 min.", "BoltzTraP2, band interpolation and Boltzmann transport, 3 runs (12 atoms): from 8 s (23 bands, 355 irreducible k-points) to 13 s (22 bands, 164 irreducible k-points) on 4 vCPUs (Intel Xeon), summing to 32 s.", "Together these used 54 vCPU-minutes."]}}